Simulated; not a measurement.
{"formula": "GdGa3(BO3)4", "space_group": "R32", "property": "Mössbauer parameters", "of": {"nucleus": "155Gd"}, "method": {"name": "r²SCAN", "program": "dft", "known_error": "In our tests its isomer shifts missed 17 measured ones by 0.02 mm/s on average, of a range of 0.7."}, "notes": ["The parameters are for atoms at rest. Velocities are for the γ ray of 86.5 keV. The coupling is eQVzz, for the ground level's tabulated quadrupole moment Q of +1270 mb (Stone, IAEA, INDC(NDS)-0833, 2021).", "The isomer shift is against a source in SmPd₃, from the density at the nucleus by a straight line that is fitted to the measured shifts of 17 sites. Thirteen of those sites are in closely related silicides, and none is in an oxide. In our tests on three metals, Vzz was 0.4 to 1.6 times the measured one.", "Spin–orbit coupling is left out, which can move the gradients at and beside Gd. In our tests it moved some heavy elements' by next to nothing, and Bi's in Bi₂Se₃ by over half.", "The gradients are those of the magnetic state, whose order, uneven filling of the orbitals or slight distortion can give a site a gradient or an asymmetry that the structure's symmetry forbids.", "The remaining notes are on the crystal's structure and ground state.", "The gap in r²SCAN is typically 20 to 30% too narrow, by our tests.", "r²SCAN can choose the wrong magnetic order, or give one to a crystal that really has none."], "caution": "The crystal's structure or ground state is in some doubt; see the notes after the results.", "values": {"sites": {"Gd": {"isomer_shift_mm_per_s": 0.55, "quadrupole_coupling_mm_per_s": -4.42, "Vzz_1e21_V_per_m2": -10.0, "asymmetry": 0, "Vzz_axis": "along c"}}}, "structure": {"cell": {"a": 9.471, "c": 7.46}, "sites": [["Gd", "3a", 0, 0, 0], ["Ga", "9d", 0.5516, 0, 0], ["B", "3b", 0, 0, 0.5], ["B", "9e", 0.4458, 0, 0.5], ["O", "9e", 0.5913, 0, 0.5], ["O", "9e", 0.8543, 0, 0.5], ["O", "18f", 0.0276, 0.2137, 0.185]], "relaxed_in": "r²SCAN", "starting_structure": "a calculated one from the Materials Project"}, "ground_state": {"method": "r²SCAN", "program": "dft", "energy_above_hull_meV_per_atom": 0, "magnetic_order": "ferromagnetic", "kind_of_order_is_decided_in_this_method": false}, "notes_on_the_results": {"notes": ["No hyperfine field is given, since in our tests at Eu and Gd its contact part was 3 to 8 times the whole measured field.", "The remaining notes are on the crystal's structure and ground state.", "The magnetic order is undecided, since the lowest states are too close to rank with confidence."]}, "run_times": {"this_property": ["r²SCAN single point with electric field gradients (20 atoms, 256 k-points, spin-polarised): 66 s on 16 vCPUs (Intel Xeon)."]}}